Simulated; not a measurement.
{"formula": "Na2Mg2FeH8", "space_group": "Pbam", "property": "lattice thermal conductivity", "of": {"temperature_K": 600}, "method": {"name": "the phonons' Boltzmann equation with three-phonon, four-phonon and isotope scattering, and wave-like tunnelling between branches, on forces from r²SCAN", "program": "The DFT code, phono3py 4.13 and FourPhonon 1.3, with our own scripts for the force constants", "known_error": "In our tests near 300 K, some in PBEsol, crystals that were too anharmonic for this method or had imaginary modes came out at 0.3 to 4 times the measured value."}, "notes": ["The crystal is taken as perfectly ordered, and any mixing of its elements on one kind of site, as in a solid solution, would usually lower the conductivity, and greatly if their masses differ widely.", "Wavevectors q are in the reciprocal axes of the conventional cell.", "The remaining notes are on the crystal's structure and ground state.", "The gap in r²SCAN is typically 20 to 30% too narrow, by our tests."], "caution": "Some of these results are doubtful; see the notes after them.", "structure": {"cell": {"a": 5.243, "b": 10.894, "c": 4.435}, "sites": [["Na", "4g", 0.0007, 0.3598, 0], ["Mg", "4h", 0.0371, 0.129, 0.5], ["Fe", "2a", 0, 0, 0], ["H", "4g", 0.0336, 0.1454, 0], ["H", "4h", 0.1449, 0.7191, 0.5], ["H", "8i", 0.216, 0.9882, 0.2436]], "relaxed_in": "r²SCAN", "starting_structure": "a calculated one from the Materials Cloud three-dimensional crystals database, as copied in the data set Massive Atomic Diversity"}, "values": {"conductivity_W_per_m_K": null}, "ground_state": {"method": "r²SCAN", "program": "dft", "energy_above_hull_meV_per_atom": 0, "magnetic_order": "none"}, "notes_on_the_results": {"notes": ["The conductivity isn't settled, since at 600 K the calculated widths of its phonons are on average 13.3% of their frequencies, and we trust this perturbation theory only up to 8%. Without four-phonon scattering, whose calculated rates are unsure once they are so high, the mean width would be 6.9%. The fitted force constants give no imaginary phonon.", "The solution itself came to 2.72 W/(m K), as a mean over directions. That and the figures below may be far off, and count as no values. In our tests, crystals that were too anharmonic mostly came out at 0.4 to 0.9 times their measured conductivities, but CuI at 4 times. The force constants were fitted to the forces in 54 randomly displaced supercells, with Born charges found by perturbation theory with r²SCAN.", "By direction, the solution came to 2.80 W/(m K) along a, 2.14 along b and 3.21 along c.", "The heat capacity is 3.18 MJ/(m³ K). In displacements as large as classical thermal motion's, the cubic forces are 28% of the harmonic ones. The strongest bonds set that figure, which says little of a loosely held atom. Over all the modes, most of which carry little heat, the phonons' widths are on average 13.3% of their frequencies, and would be 6.9% without four-phonon scattering. Four-phonon collisions make 20% of the scattering of those that carry the heat.", "Half of the heat is carried by phonons below 77 cm⁻¹, and nine tenths below 290, in a spectrum that reaches 1853 and whose widest gap runs from 1094 to 1292. Half is carried by free paths of over 12 nm, in modes that hold 0.76% of the heat capacity. Half is carried by phonons that are faster than 3.6 km/s, and half by those that live longer than 2.7 ps. These medians follow whichever modes still carry the heat, so more scattering can raise them.", "By frequency, in steps of 100 cm⁻¹ from zero, the shares of the heat are 66, 17, 8, 2, 0 and 2%, with 5% above 600. By branch, counted from the lowest at each wavevector, the first 6 carry 24, 22, 16, 3, 6 and 2%, and the other 72 together 27%.", "These are the 8 modes with the largest shares of the heat on this mesh of 243 wavevectors, each with its number of equivalent wavevectors, its frequency, speed and lifetime, and their joint share: branch 3 at q = (0, 0, 1/9), ×2, 64 cm⁻¹, 7.2 km/s, 7.4 ps, 4.3%; branch 1 at q = (1/9, 0, 0), ×2, 26 cm⁻¹, 3.6 km/s, 32 ps, 3.6%; branch 1 at q = (0, 0, 1/9), ×2, 31 cm⁻¹, 3.7 km/s, 19 ps, 3.0%; branch 3 at q = (1/9, 0, 0), ×2, 42 cm⁻¹, 5.8 km/s, 9.7 ps, 2.9%; branch 2 at q = (0, 0, 1/9), ×2, 40 cm⁻¹, 4.7 km/s, 9.9 ps, 2.4%; branch 2 at q = (1/9, 0, 0), ×2, 26 cm⁻¹, 3.6 km/s, 20 ps, 2.3%; branch 1 at q = (1/9, 1/3, 1/9), ×8, 55 cm⁻¹, 3.6 km/s, 4.5 ps, 2.1%; branch 2 at q = (1/9, 1/3, 1/9), ×8, 61 cm⁻¹, 3.6 km/s, 4.3 ps, 2.1%. The modes nearest Γ also stand for the longer waves that the mesh misses, so their shares, and those of the lowest frequencies, depend on the mesh. The four-phonon rates are sampled at random, so the lifetime and share of a mode that is scattered mostly that way can be far off.", "It would be 25% higher without four-phonon scattering, 1% higher with one isotope of each element, and the same by relaxation times. Tunnelling between modes gives 22% of it, or 0.59 W/(m K), which is left out of the shares of the heat above. Our own correction for the longest sound waves, which phono3py's mesh samples poorly, gives 13% of the conductivity. In grains of 100 nm, whose walls scatter every phonon, it is 2.36 W/(m K), or 87% as much. That includes 0.59 W/(m K) of tunnelling, which was calculated again with the walls' scattering added to the modes' widths. Of the heat in those grains, tunnelling aside, half is carried below 89 cm⁻¹ and nine tenths below 319, and the lowest three branches carry 56%. With tunnelling, the conductivity within such a grain is 2.39 W/(m K) along a, 1.92 along b and 2.78 along c. Tunnelling isn't calculated again for the mean values without four-phonon scattering and with one isotope of each element, but is held at 0.59 W/(m K).", "By the fitted force constants, the lowest optical mode at Γ is 92 cm⁻¹, moving the atoms mostly along a, with 43% of its kinetic energy on Fe, 31% on Na and 21% on Mg; and the lowest mode of the waves that double the cell, at q = (0, 1/2, 0), is 54 cm⁻¹, moving the atoms mostly along a, with 34% of its kinetic energy on Fe, 33% on Mg and 28% on Na. A mode can be low because its atoms are heavy, so these shares needn't show which atom is held most loosely.", "At 600 K its phonons are strongly damped. Heat then also shifts their frequencies, which is left out, and can change the value by a third or more. Hydrogen's zero-point motion is large, and its effect on the force constants is left out. In our test, r²SCAN gave LiH 1.5 times its measured conductivity, and NaH 3 times a pressed pellet's.", "A separate calculation of its harmonic spectrum, by frozen waves, found no imaginary mode at its own wavevectors."]}, "run_times": {"this_property": ["Drawing of randomly displaced supercells: 2 s on 4 vCPUs (AMD EPYC).", "r²SCAN single point, 58 runs: from 10 s (104 atoms, 12 k-points) to 34 s (78 atoms, 36 k-points) on 16 vCPUs (AMD EPYC), summing to 15 min.", "r²SCAN DFPT permittivity and Born charges with their ground state (26 atoms, 60 k-points, further k-points of its own for the field's response): 12 s on 16 vCPUs (AMD EPYC).", "phono3py and FourPhonon, phonon Boltzmann transport with three-phonon scattering and randomly sampled four-phonon processes, after a fit of force constants to given forces (26 atoms, 243 three-phonon q-points): 5.9 min on 16 vCPUs (AMD EPYC).", "Together these used 5.6 vCPU-hours."]}}